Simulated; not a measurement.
{"formula": "Rb2Na3ReO6", "space_group": "C2/m", "property": "spin–orbit splittings at the band edges", "method": {"name": "r²SCAN with spin–orbit coupling", "program": "dft", "known_error": "In our tests on 11 semiconductors with no atom heavier than tellurium, r²SCAN's split-off energies were typically 5% under the measured ones (in Carrier and Wei, arXiv:cond-mat/0403409), while its gaps are usually too narrow, and its spin splittings have had only one test against measurement (Sakano et al., arXiv:1205.3005)."}, "notes": ["The bands, and so the gap, were made self-consistent with spin–orbit coupling, with no atom moved.", "The crystal has an inversion, which with time reversal keeps every level twofold, so no band's spins are split.", "Coordinates of k are in the reciprocal axes of the conventional cell.", "The remaining notes are on the crystal's structure and ground state.", "The gap in r²SCAN is typically 20 to 30% too narrow, by our tests."], "structure": {"cell": {"a": 5.78, "b": 10.392, "c": 6.466, "beta": 115.15}, "sites": [["Rb", "4g", 0, 0.3251, 0], ["Na", "2a", 0, 0, 0], ["Na", "4h", 0, 0.1659, 0.5], ["Re", "2d", 0, 0.5, 0.5], ["O", "4i", 0.3033, 0, 0.6673], ["O", "8j", 0.2179, 0.371, 0.6952]], "relaxed_in": "r²SCAN", "starting_structure": "a calculated one from the Open Quantum Materials Database"}, "values": {"r²SCAN_gap_without_the_coupling_eV": 2.57, "r²SCAN_gap_with_the_coupling_eV": 2.52, "valence_top_at": "zone-boundary point k = (0.5, 0.5, −0.5)", "conduction_bottom_at": "zone-boundary point k = (0, 1, 0)", "valence_spin_splitting_meV": 0, "valence_spin_splitting_coefficient_α_eV_Å": 0, "conduction_spin_splitting_meV": 0, "conduction_spin_splitting_coefficient_α_eV_Å": 0}, "ground_state": {"method": "r²SCAN", "program": "dft", "energy_above_hull_meV_per_atom": 43, "magnetic_order": "none"}, "notes_on_the_results": {"notes": ["Without the coupling, neither edge is a threefold level that lies clear of the other bands, so no split-off energy is given."]}, "run_times": {"this_property": ["r²SCAN+SOC single point with band energies (12 atoms, 4×4×4 k-mesh, with a search for the band edges over many further k-points): 6 s on 16 vCPUs (AMD EPYC)."]}}